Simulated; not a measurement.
{"formula": "Sr3CoRhO6", "space_group": "C2/c", "property": "relaxed structure and formation energy", "method": {"name": "r²SCAN+U (U = 2.3 eV on Co)", "program": "dft", "known_error": "On oxides and halides with a U in our tests, it missed measured formation enthalpies by 0.03 eV per atom and volumes by 1% on average. Its competing phases and elements may have used any of our builds. Put on one zero, their energies agreed within 0.13 meV per atom in nine of ten, but about one magnetic run in fifty ended in another state."}, "notes": ["A learned potential took the relaxation's first steps, and DFT finished it. No distortion of lower symmetry was looked for, except any that an order of spins or orbitals brings, so the crystal may be unstable against one.", "The hull is built from a list of measured and predicted phases of these elements, in the same method. Most of those were relaxed by a learned potential and then loosely by DFT, which in a few left the potential's cell as it was.", "The energies of the metals with a U, and of O₂, F₂ and Cl₂, each have a shift that is fitted to measured formation enthalpies.", "A label such as Sr1 counts that element's sites, in the structure's order.", "The formation energy is relative to fcc Sr (ferromagnetic in r²SCAN, unlike the real metal; the moments lower that metal by about 8 meV per Sr atom), Co's fitted energy, fcc Rh and O₂'s fitted energy.", "The calculation leaves out spin–orbit coupling, which is strong on Rh, and can change or remove the moments, and with them the order and any gap.", "r²SCAN+U can choose the wrong magnetic order, or give one to a crystal that really has none.", "With a U, an order of the d orbitals can distort a crystal far more than it really does."], "caution": "Some of these results are doubtful; see the notes after them.", "values": {"formation_energy_eV_per_atom": -2.291, "energy_above_hull_meV_per_atom": 0, "band_gap_eV": 0.36, "gap_is_direct": true, "least_direct_gap_eV": 0.36, "density_g_per_cm3": 5.87, "volume_Å3_per_atom": 13.39, "magnetic_order": "ferromagnetic", "kind_of_order_is_decided_in_this_method": false, "net_moment_μB_per_formula_unit": 4.0, "dimensions_of_bonding": 3, "is_polar": false, "nearest_neighbours_Å": {"Rh–O": 1.99, "Co–O": 2.07, "Sr–O": 2.46}, "neighbours": {"Sr1 and Sr2": "8 O at 2.46 to 2.73 Å", "Co": "6 O (2 at 2.07, 2 at 2.22 and 2 at 2.24 Å) [distorted CoO₆ trigonal prism]", "Rh": "6 O (2 at 1.99, 2 at 2.00 and 2 at 2.04 Å) [RhO₆ octahedron, angles 84 to 96°]", "O1, O2 and O3": "1 Rh at 1.99 to 2.04 Å, 1 Co at 2.07 to 2.24 Å and 4 Sr at 2.46 to 2.73 Å"}, "shortest_distances_of_other_pairs_Å": {"Co–Rh": 2.76, "Sr–Rh": 3.16, "Sr–Co": 3.49, "Sr–Sr": 3.55}, "lowest_mixture_of_other_formulas": [{"formula": "Sr4RhO6", "space_group": "R-3c", "share_of_atoms": 0.643, "formation_energy_eV_per_atom": -2.592, "structure_is_from": "the Materials Project"}, {"formula": "Sr6Rh5O15", "space_group": "R32", "share_of_atoms": 0.169, "formation_energy_eV_per_atom": -2.078, "structure_is_from": "the Materials Project"}, {"formula": "CoO", "space_group": "P6_3mc", "share_of_atoms": 0.143, "formation_energy_eV_per_atom": -1.233, "structure_is_from": "the Materials Project"}, {"formula": "Co3O4", "space_group": "Fd-3m", "share_of_atoms": 0.045, "formation_energy_eV_per_atom": -1.309, "structure_is_from": "the Materials Project"}], "energy_above_that_mixture_meV_per_atom": -38}, "structure": {"cell": {"a": 9.311, "b": 9.628, "c": 6.588, "beta": 93.9}, "sites": [["Sr", "4e", 0, 0.1147, 0.25], ["Sr", "8f", 0.1829, 0.4318, 0.3819], ["Co", "4e", 0, 0.7439, 0.25], ["Rh", "4c", 0.25, 0.25, 0], ["O", "8f", 0.0572, 0.3463, 0.0296], ["O", "8f", 0.1275, 0.0885, 0.908], ["O", "8f", 0.2295, 0.3169, 0.714]], "relaxed_in": "r²SCAN+U (U = 2.3 eV on Co)", "before_relaxation": {"source": "a guess, made by putting other elements into another crystal's structure, and relaxing or resizing it with learned potentials", "space_group": "R-3c", "cell": {"a": 9.564, "c": 11.001}, "sites": [["Sr", "18e", 0.3687, 0, 0.25], ["Co", "6a", 0, 0, 0.25], ["Rh", "6b", 0, 0, 0], ["O", "36f", 0.0185, 0.1681, 0.3787]]}}, "notes_on_the_results": {"notes": ["The crystal's relaxation began in space group R-3c with 22 atoms in the primitive cell, and didn't keep that symmetry.", "Through its 8 O, each Sr shares faces with 4 Sr and 2 Rh, edges with 4 Sr and 3 Co, and corners with 4 Sr, 2 Co and 2 Rh. Through its 6 O, Co shares faces with 2 Rh, edges with 9 Sr, and corners with 6 Sr. Through its 6 O, Rh shares faces with 6 Sr and 2 Co, and corners with 6 Sr.", "The CoO in the mixture lies 4 meV per atom below its usual form, which is in space group Fm-3m (COD 1533087).", "Another structure of this formula, one built by analogy with a form of Sr₃NiRhO₆, in space group P-1, lies 1 meV per atom above the crystal, which counts as a tie, and has nearly the same volume.", "The magnetic order is undecided, since the lowest states are too close to rank with confidence.", "Occupations of the d shells' natural orbitals, out of 1 for each spin, with U = 2.3 eV on Co: Co, majority 1.00 × 4, 0.99 and minority 0.99, 0.91, 0.15, 0.14, 0.06.", "The electrons with a U may settle in several states, and this is the lowest that a search found in this cell. The orbitals with a U have less symmetry than the starting structure, and the atoms were free to follow.", "The band gap is direct, at the zone-boundary point k = (0, 1, 0). Both edges of the gap belong to the minority spin. Here k is in the reciprocal axes of the conventional cell.", "The crystal has moments on Rh, which has no U, and in our tests on such compounds the gap in r²SCAN+U was typically a third of HSE06's."]}, "run_times": {"relaxation_and_ground_state": ["The learned potential PET-OMat, first guess at the structure, which DFT may not use (22 atoms): 11 s on 4 vCPUs (Intel Xeon).", "r²SCAN+U single point (22 atoms, 32 k-points, spin-polarised): 51 s on 4 vCPUs (AMD EPYC).", "r²SCAN+U search for the lowest filling of the orbitals, 3 runs (22 atoms, spin-polarised, light settings): from 26 s (12 k-points) to 16 min (3×3×3 k-mesh) on 4 vCPUs (AMD EPYC), summing to 20 min.", "r²SCAN+U single point, 11 runs (22 atoms): from 17 s (16 k-points, spin-polarised, light settings) to 5.1 min (32 k-points, spin-polarised) on 4 vCPUs (AMD EPYC), summing to 11 min.", "r²SCAN+U single point, 26 runs (spin-polarised): from 13 s (22 atoms, 75 k-points, light settings) to 10 min (88 atoms, 96 k-points) on 16 vCPUs (AMD EPYC), summing to 30 min.", "r²SCAN+U relaxation, 11 runs (spin-polarised): from 24 s (22 atoms, 75 k-points, 3 steps) to 5.6 min (88 atoms, 24 k-points, 9 steps) on 16 vCPUs, summing to 21 min.", "r²SCAN+U single point with band energies, 2 runs (22 atoms, 384 k-points, spin-polarised): 49 s (bands at 6 k-points) and 1.7 min (bands at 115 k-points) on 16 vCPUs (AMD EPYC).", "Together these used 16 vCPU-hours."]}}